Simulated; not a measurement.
{"formula": "CuGaSe2", "space_group": "I-42d", "property": "point defect", "of": {"defect": "Se vacancy"}, "method": {"name": "HSE06 supercell at one k-point, with the atoms relaxed from where r²SCAN left them after a search in PBEsol, and corrected for its size, with r²SCAN's changes of energy in a larger supercell of 128 atoms", "program": "VASP 6.6.1, with our DFT code for the band gap and the permittivities, and pydefect 0.10.1 for the correction", "known_error": "Seven anion vacancies' levels were 0.5 eV from measured ones on average; those tests had no larger supercell and no relaxation in the hybrid."}, "notes": ["Charges from +2 to −2 were calculated, in a supercell of 48 atoms whose images lie 10.5 Å apart. There, at one mean-value k-point, away from Γ, VASP relaxed 13 defect structures with PBEsol, and then, with r²SCAN, the best at each charge that the defect held. A relaxation stops, often at its first step in the second functional, once it is predicted to gain under 4 meV more in the first or 8 meV in the second, and that gain is counted. One that runs out of steps may have up to 50 meV left. The size correction (after Kumagai and Oba) uses a static permittivity of 11.7 to 12.5 by axis.", "Only the nearest neighbours are listed, so longer bonds may be left out.", "The remaining notes are on the crystal's structure and ground state.", "r²SCAN puts Cu's and Ag's filled d levels too high, so such a compound's gap is typically 0.6 to 1.1 eV too narrow, and can close."], "caution": "Some of these results are doubtful; see the notes after them.", "values": {"host_band_gap_eV": 1.42, "stable_charges": [2, 0, -1, -2], "transition_levels": [{"charges": "+2/0", "above_valence_band_eV": 0.23, "below_conduction_band_eV": 1.19}, {"charges": "0/-1", "above_valence_band_eV": 1.3, "below_conduction_band_eV": 0.12}, {"charges": "-1/-2", "above_valence_band_eV": 1.33, "below_conduction_band_eV": 0.08}]}, "structure": {"cell": {"a": 5.608, "c": 11.099}, "sites": [["Cu", "4a", 0, 0, 0], ["Ga", "4b", 0, 0, 0.5], ["Se", "8d", 0.2464, 0.25, 0.125]], "relaxed_in": "r²SCAN", "starting_structure": "a measured one from the Crystallography Open Database"}, "ground_state": {"method": "r²SCAN", "program": "our DFT code", "energy_above_hull_meV_per_atom": 0, "magnetic_order": "none"}, "notes_on_the_results": {"notes": ["VASP then relaxed the perfect cell and five of the defect's structures in HSE06, on the same lattice. The perfect cell's atoms moved by up to 0.03 Å, which gained 0.07 eV, and the defect's structures were given the same moves beforehand. The valence-band top is the perfect cell's highest level, moved by r²SCAN's step from its k-point to the true top. The gap of 1.42 eV is HSE06's by our DFT code on r²SCAN's structure, plus the 0.07 eV by which relaxing widened it at the cell's k-point.", "With r²SCAN, VASP also relaxed the states that are stable or nearly so in a larger supercell, of 128 atoms whose images lie 15.8 Å apart, and corrected them likewise. That changed their energies by +0.03 eV at +2, +0.03 eV at +1, +0.08 eV at 0, −0.02 eV at −1 and 0.00 eV at −2. HSE06 wasn't run in that cell, and its energies at those charges are given the same changes.", "As the Fermi level rises through the gap, the defect's charge goes from +2 to 0, then −1, then −2. (+2/0) lies 0.23 eV above the valence-band top and 1.19 eV below the conduction-band bottom. It takes more than one electron at once (negative U), and there the charge +1 lies 0.90 eV higher. (0/−1) lies 1.30 eV above the valence-band top and 0.12 eV below the conduction-band bottom. (−1/−2) lies 1.33 eV above the valence-band top and 0.08 eV below the conduction-band bottom.", "Counting from the valence-band top, the study from r²SCAN's energies, in HSE06's gap of 1.35 eV on r²SCAN's structure, has (+2/0) at 0.13 eV; (0/−1) at 1.09 eV; (−1/−2) at 1.34 eV.", "At a charge of +2, its 2 nearest Cu (at first 2.42 Å away) move about 0.55 Å outwards, and its 2 nearest Ga (at first 2.42 Å away) move about 0.7 Å outwards. At a charge of 0, its 2 nearest Cu (at first 2.42 Å away) move about 0.5 Å outwards, and its 2 nearest Ga (at first 2.42 Å away) move about 0.45 Å inwards. At a charge of −1, with one unpaired electron and 53% of the atoms' spin on two Ga, one Cu and one Se, one Cu atom nearby moves 1.1 Å towards the site, and then has 1 Cu at 2.56 Å, 2 Ga at 2.56 to 2.74 Å and 3 Se at 2.75 to 2.97 Å, while one other Cu atom moves 0.8 Å towards the site. At a charge of −2, one Cu atom nearby moves 1.2 Å towards the site, and then has 2 Ga at 2.43 to 2.73 Å, 1 Cu at 2.62 Å and 2 Se at 2.79 Å, while one other Cu atom moves 0.8 Å towards the site.", "The defect's own relaxation in HSE06 gained 0.01 eV at +2, 0.06 eV at +1, 0.02 eV at 0, 0.03 eV at −1 and 0.03 eV at −2.", "That near the valence-band top, and at so high a charge, (+2/0) may not lie in the gap at all, given the error of the correction for the cell's size. That near the conduction-band bottom, and at so high a charge, (−1/−2) may not lie in the gap at all, given the error of the correction for the cell's size. Not every starting structure settled in the search for a distortion that traps an electron at a charge of +2, so a lower state at a charge of +1 may have been missed.", "The charge −1 is stable by only 0.02 eV, which is within this method's error, so it may not be stable at all."]}, "run_times": {"this_property": ["Our DFT code, r²SCAN single point (8 atoms, 75 k-points): 12 s on 4 vCPUs (Intel Xeon).", "Our DFT code, HSE06 single point with band energies (8 atoms, 5×5×5 k-mesh, bands at 1 k-point): 2.5 min on 16 vCPUs (Intel Xeon).", "Our DFT code, r²SCAN single point with band energies (8 atoms, 5×5×5 k-mesh, bands at 4 k-points): 17 s on 4 vCPUs (Intel Xeon).", "Our DFT code, r²SCAN DFPT Γ-point phonons, permittivity and Born charges with their ground state (8 atoms, 245 k-points, 245-point k-mesh for the density and further k-points of its own for the field's response): 2.4 min on 16 vCPUs (Intel Xeon).", "pydefect, finite-size charge corrections, 30 runs: 2 to 3 s each on 4 vCPUs, summing to 67 s.", "Its runs, timed or not, include those on the perfect crystal, and the semilocal search for the defect's structures."]}}